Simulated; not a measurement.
{"property": "capture of carriers at a defect's level", "host": "monoclinic HfO₂", "formula": "HfO2", "space_group": "P2_1/c", "defect": "N on a site of O next to Sr on a site of Hf", "symbol": "N_O–Sr_Hf", "level": "(-2/-3)", "lies_on": "site 1 of O's 2 kinds (4 Hf at a mean 2.20 Å in the crystal)", "method": "Every value is calculated by DFT, and not measured, in our plane-wave PAW DFT code. Each is under its method's name: the screened hybrid HSE06; DD-r²SCAN, which is r²SCAN with a share of 1/ε∞ = 0.22 of unscreened exact exchange; the middle-range hybrid HISS; or plain r²SCAN, whose gap is too narrow. The cell has 144 sites, on r²SCAN's lattice, with one mean-value k-point and smooth cutoffs centred on 510 eV (HSE06 and HISS) and 540 eV (DD-r²SCAN and r²SCAN). Each charge's start came from a search of many sites, shapes and spins in r²SCAN and HSE06, on an earlier build. HSE06 relaxed those starts. To find two states that a downhill path joins, one charge's structure is then given the other charge and relaxed. Each method relaxed both states at those spins, and followed each along the line through the minima, with closed shells kept unpolarised. Lower electronic states were searched for at both minima's structures, and not at the other points. The points take a looser SCF tolerance than the default, which moved a test's energy by under 0.2 meV. Where the carrier leaves its orbital on the defect, the difference of the two curves is extended as a straight line. Levels have Kumagai and Oba's correction (Phys. Rev. B 89, 195205), and count from that method's own band edges. The ions beyond the cell are added, as a second vibration that a point charge displaces, to the relaxation energies, Huang–Rhys factors, light, barriers and cross-sections. Cross-sections follow Alkauskas, Yan and Van de Walle (Phys. Rev. B 90, 075202), on each method's anharmonic curves. All take HSE06's electron–phonon coupling with the bands within 26 meV of the edge, uncorrected for the cell's charge, and a point charge's Sommerfeld factor at HSE06's harmonic mean mass. That analysis is by our own code. There is no spin–orbit coupling, dispersion term, vibrational entropy or narrowing of the gap by vibrations.", "lab_check": {"result": "This kind missed most of the marks that were set before it was compared with measurements. Only its levels passed. The figures are HSE06's, mostly for Si, Ge and GaN, and no gate oxide or silicon nitride was checked.", "levels": "Passed in HSE06 and DD-r²SCAN, and missed in the other two. 55 of 57 were found, and missed by 0.13 eV on average (10% of the gap), and by up to 0.67. DD-r²SCAN's missed by 0.13, HISS's by 0.18 and r²SCAN's by 0.28. Differences within a host missed by 0.14 eV, which is 90% of their mean size, though those over 0.2 eV had the right sign in 93% of pairs. The only three in oxides (Ga₂O₃ and ZnO) were all about 0.4 eV too shallow (34 to 71% of their depth). HSE06's gaps of GaN and AlN are 8% too narrow, and the other hybrids' 5 to 16% too wide. Oxides' gaps may be further off.", "relaxation_energies": "Missed. 20 were too large by 0.17 eV on average (53% of the measured mean), as an offset and not a factor, and the other hybrids' were larger still. In GaN about 0.07 eV of that comes from how the measured ones are defined. Changes within a host were good to 28%, and those over 0.1 eV had the right sign in 96% of pairs. Ten phonon energies were 37% too low, largely as they leave out the ions beyond the cell.", "light": "Missed. All 16 energies were too low, by 0.45 eV on average (17%; DD-r²SCAN's missed by 12% and HISS's by 11%) and by up to 1.3 in ZnO, though changes over 0.2 eV within a host all had the right sign. Ten widths in GaN were within 11% on average, but their order was unreliable.", "cross_sections": "Missed badly. 30 of 44 got a value. The 16 that release under three times their relaxation energy were off by a median factor of 10, and by up to 10⁵. The other 14 were off by a median factor of about 6,000, and by up to 10¹⁰ or more, nearly all too low, as were all 7 at attractive centres.", "barriers": "Missed. The cross-sections' own had a value for only 11, which missed by 0.02 eV on average, or as much as their size. Of the 16 classical barriers on the curves, 8 were under 0.1 eV, and the rest were 0.12 to 2.3 eV. So a high barrier or a small cross-section here doesn't show that the real capture is slow."}, "known_error": "A random sample, of 69 levels of 25 defects, was repeated in HSE06 in a cell about twice as large, at one k-point. In gaps over 2 eV the levels moved by 0.3% of the gap on average, the relaxation energies by 1.5% of their mean and the barriers by 5% of theirs. In narrower gaps those were 1.3%, 7% and 27%, the last mostly in a few cases. Cross-sections typically moved under twofold, but at worst by over 10⁵ (in Ge). By the later, fuller set of those repeats, about one in nine distances between the minima, and one in seven Huang–Rhys factors, moved by 10% or more. Searching 26 crossings in all coordinates changed their barriers by about 20% of their mean, and lowered 5 by over 0.1 eV. In a small cell, VASP's HSE06 repeated 172 sums of the two relaxation energies to 0.3% of their mean in the wider gaps, and to 0.5% in the narrower. In one more it ended in another electronic state, and was 55% higher. A barrier that rests on an extended curve is rough. Searching 61 defects again, with three times the random moves, found a lower state at 7 of their 183 stable charges (4%).", "definitions": "Q is the mass-weighted distance along the straight line from the higher charge's minimum (x = 0) to the lower's (x = 1). A charge's relaxation energy is its energy at the other's structure above its own minimum. Its phonon energy is from the cell's curvature along Q about that minimum, and its Huang–Rhys factor counts the phonons in its relaxation. A barrier on the curves is the least classical energy at which the two states meet, with the carrier at its band's edge. Tunnelling or a crossing off the line can make a real activation energy far lower, and a repulsive centre's field adds to it. Marcus's is (released − λ)²/4λ, for the mean relaxation energy λ, where the two are within twofold. A capture is inverted if it releases more than the final charge's relaxation energy. Light's energies are vertical ones, between the level and that band's edge. They're given where they lie in the gap and both charges keep the carrier on the defect, and don't show that it glows. A width is at half height, for a Gaussian. It takes one vibration along the line for all those in the cell, and so is narrower than they would give wherever soft and stiff ones both take part. A cross-section is for direct capture by many phonons alone, into one final structure, and is the coefficient over √(3kT/m), with the density-of-states mass. It leaves out capture through excited or hydrogen-like states, other vibrations, Auger capture and light, so a real one can be far larger. The carrier is taken to be in its band, though many oxides trap holes by themselves. A host's atom between the sites, with an empty site beside it, has sometimes just swung aside by about 1 Å, with its bonds whole. A small v is a vacancy.", "notes_with_values_in_HSE06_unless_they_name_another_method": ["In this host HSE06 traps a hole with no defect, about 0.11 eV from its band's edge. So a defect binds one only by as much as its level is deeper than that.", "Some of these results are doubtful; see the notes after them."], "band_gap_eV": {"HSE06": 5.72, "DD-r²SCAN": 6.58, "HISS": 6.58, "r²SCAN": 4.59}, "level_above_valence_band_eV": {"HSE06": 2.25, "DD-r²SCAN": 2.78, "HISS": 2.94, "r²SCAN": 1.54}, "distance_between_the_minima_u½Å": {"HSE06": 2.84, "DD-r²SCAN": 2.85, "HISS": 2.85, "r²SCAN": 2.74}, "longest_move_of_an_atom_Å": {"HSE06": 0.12, "DD-r²SCAN": 0.12, "HISS": 0.12, "r²SCAN": 0.12}, "part_of_each_relaxation_energy_from_ions_beyond_the_cell_eV": 0.28, "states": [{"charge": -2, "net_spin_μB": 1, "structure_in_HSE06": "One N lies on a 4-fold site of O, with 3 Hf at 2.10 to 2.21 Å, 3 O at 2.38 to 2.68 Å and 1 Sr at 2.43 Å. One Sr lies on a 7-fold site of Hf, with 6 O at 2.26 to 2.45 Å and 1 N at 2.43 Å. Those two atoms are 2.43 Å apart.", "relaxation_energy_eV": {"HSE06": 1.1, "DD-r²SCAN": 1.15, "HISS": 1.2, "r²SCAN": 0.95}, "phonon_energy_meV": {"HSE06": 29, "DD-r²SCAN": 29, "HISS": 30, "r²SCAN": 28}, "Huang_Rhys_factor": {"HSE06": 32.0, "DD-r²SCAN": 33.0, "HISS": 34.0, "r²SCAN": 27.0}}, {"charge": -3, "net_spin_μB": 0, "structure_in_HSE06": "One N lies on a 4-fold site of O, with 3 Hf at 2.02 to 2.11 Å, 1 Sr at 2.42 Å and 2 O at 2.51 to 2.55 Å. One Sr lies on a 7-fold site of Hf, with 6 O at 2.27 to 2.46 Å and 1 N at 2.42 Å. Those two atoms are 2.42 Å apart.", "relaxation_energy_eV": {"HSE06": 1.18, "DD-r²SCAN": 1.21, "HISS": 1.24, "r²SCAN": 1.1}, "phonon_energy_meV": {"HSE06": 32, "DD-r²SCAN": 32, "HISS": 33, "r²SCAN": 31}, "Huang_Rhys_factor": {"HSE06": 32.0, "DD-r²SCAN": 32.0, "HISS": 33.0, "r²SCAN": 30.0}}], "electron_capture": {"reaction": "N_O–Sr_Hf(-2) + e⁻ → N_O–Sr_Hf(-3)", "centre": "repulsive", "energy_released_eV": {"HSE06": 3.47, "DD-r²SCAN": 3.8, "HISS": 3.64, "r²SCAN": 3.05}, "Marcus's_barrier_eV": {"HSE06": 1.19, "DD-r²SCAN": 1.45, "HISS": 1.19, "r²SCAN": 1.0}, "emitted_light_eV": {"HSE06": 2.29, "DD-r²SCAN": 2.59, "HISS": 2.4, "r²SCAN": 1.95}, "its_width_at_0_K_eV": {"HSE06": 0.53, "DD-r²SCAN": 0.53, "HISS": 0.54, "r²SCAN": 0.52}, "absorbed_light_that_frees_the_carrier_eV": {"HSE06": 4.56, "DD-r²SCAN": 4.95, "HISS": 4.84, "r²SCAN": 4.0}, "direct_multiphonon_cross_section_at_300_K_cm²": {"HSE06": "under 1e-24", "DD-r²SCAN": "under 1e-24", "HISS": "under 1e-24", "r²SCAN": "under 1e-24"}, "in_HSE06": {"coupling_eV_per_u½Å": 0.0018, "coupling_taken_at": "N_O–Sr_Hf(-3)", "Sommerfeld_factor_at_300_K": 0.00016}}, "hole_capture": {"reaction": "N_O–Sr_Hf(-3) + h⁺ → N_O–Sr_Hf(-2)", "centre": "attractive", "energy_released_eV": {"HSE06": 2.25, "DD-r²SCAN": 2.78, "HISS": 2.94, "r²SCAN": 1.54}, "barrier_rests_on_an_extended_curve_in": "HSE06, DD-r²SCAN and r²SCAN", "Marcus's_barrier_eV": {"HSE06": 0.27, "DD-r²SCAN": 0.55, "HISS": 0.6, "r²SCAN": 0.06}, "emitted_light_eV": {"HSE06": 1.16, "DD-r²SCAN": 1.63, "HISS": 1.74, "r²SCAN": 0.59}, "its_width_at_0_K_eV": {"HSE06": 0.5, "DD-r²SCAN": 0.52, "HISS": 0.53, "r²SCAN": 0.46}, "absorbed_light_that_frees_the_carrier_eV": {"HSE06": 3.43, "DD-r²SCAN": 3.99, "HISS": 4.18, "r²SCAN": 2.64}, "doubts_on_the_cross_section": "An attractive centre often captures much faster through its hydrogen-like states.", "direct_multiphonon_cross_section_at_300_K_cm²": {"HSE06": 3.4e-18, "DD-r²SCAN": 6e-21, "HISS": 3e-21, "r²SCAN": 1e-15}, "its_range_among_the_hybrids_in_decades": 3.1, "in_HSE06": {"coupling_eV_per_u½Å": 0.0032, "coupling_taken_at": "N_O–Sr_Hf(-2)", "Sommerfeld_factor_at_300_K": 45.0, "coefficient_at_300_K_cm³_per_s": 2.3e-11, "cross_section_cm²": {"150 K": 1.6e-18, "450 K": 9.6e-18}, "its_activation_energy_near_300_K_eV": 0.05}}, "agreement_between_methods": {"the_level_lies": {"in the gap's lower half": "HSE06, DD-r²SCAN, HISS and r²SCAN"}, "the_lower_barrier_on_the_curves_is": {"the hole's": "HSE06, DD-r²SCAN, HISS and r²SCAN"}, "the_electron's_capture_is": {"inverted": "HSE06, DD-r²SCAN, HISS and r²SCAN"}, "the_hole's_capture_is": {"inverted": "HSE06, DD-r²SCAN, HISS and r²SCAN"}, "range_of_λ_among_the_hybrids_as_percent_of_its_mean": 7}, "atoms_in_HSE06": {"orbital_that_takes_the_carrier": "By Löwdin's projections at x = 0.5 and one k-point, which can make like atoms differ, it has 62% on N1 (mostly p), 7% on O4 (mostly p) and 5% on Hf3 (mostly d), and 1% on the half of the atoms that is furthest from the defect.", "bonds_and_near_distances_that_change_most_Å_from_-2_to_-3": ["Hf3–N1 2.206 → 2.049", "Hf1–O12 2.137 → 2.230", "Hf2–N1 2.191 → 2.105", "Hf2–O10 2.143 → 2.222", "Hf1–N1 2.099 → 2.019", "Hf3–O11 2.067 → 2.140"], "columns": "atom | place at x = 0, in Å from the defect's middle | move to x = 1, in Å | moments at x = 0 and 1, in μB | Bader charges likewise", "nearest_atoms": ["N1 | -0.61 0.84 0.64 | -0.06 -0.06 0.02 | 0.67 0.00 | -1.33 -1.76", "Sr1 | 0.61 -0.84 -0.64 | -0.01 0.00 0.02 | 0.05 0.00 | 1.57 1.56", "Hf1 | 0.18 2.14 2.08 | -0.06 -0.06 -0.09 | 0.03 0.00 | 2.71 2.68", "Hf2 | -1.67 1.67 -1.09 | 0.04 0.00 0.10 | 0.03 0.00 | 2.73 2.70", "Hf3 | -2.08 -0.49 1.60 | 0.05 0.04 -0.04 | 0.03 0.00 | 2.73 2.69", "O1 | 2.58 0.20 -0.22 | 0.01 -0.01 -0.01 | 0.00 0.00 | -1.35 -1.35", "O2 | 1.78 -2.65 -1.35 | 0.00 -0.02 0.00 | 0.01 0.00 | -1.34 -1.34", "O3 | -0.20 0.69 -2.21 | 0.01 0.01 0.02 | 0.00 0.00 | -1.40 -1.40", "O4 | -1.02 3.17 0.40 | 0.01 0.12 -0.04 | 0.09 0.00 | -1.37 -1.40", "O5 | 1.38 -1.58 1.53 | 0.03 -0.04 -0.01 | 0.01 0.00 | -1.35 -1.35", "O6 | -1.12 -2.12 0.52 | -0.01 -0.05 0.00 | 0.01 0.00 | -1.41 -1.40", "O7 | -0.64 -2.06 -2.35 | 0.00 0.00 0.00 | 0.00 0.00 | -1.41 -1.41", "O8 | -2.85 0.15 -0.32 | -0.05 0.02 0.00 | 0.01 0.00 | -1.36 -1.36", "O9 | -0.94 0.56 3.28 | -0.01 0.01 0.02 | 0.00 0.00 | -1.41 -1.41", "O10 | -2.50 0.96 -2.93 | 0.00 -0.02 0.03 | 0.00 0.00 | -1.36 -1.36", "O11 | -3.85 -1.53 1.34 | 0.00 -0.02 -0.02 | 0.00 0.00 | -1.36 -1.37", "O12 | 0.91 2.76 3.99 | -0.01 -0.01 -0.02 | 0.00 0.00 | -1.37 -1.37"]}, "curves_in_HSE06": {"columns": "x | Q in u½Å | the cell's energy in eV above its own minimum, of N_O–Sr_Hf(-2) | of N_O–Sr_Hf(-3). Brackets mark a point that the curve leaves out, as one charge's electrons are changing their state there or before it, and a dash one that wasn't obtained.", "points": ["-1.85 | -5.25 | 2.596 | 6.455", "-1.35 | -3.83 | 1.396 | 4.536", "-0.88 | -2.49 | 0.596 | 2.981", "-0.42 | -1.19 | 0.137 | 1.752", "0.00 | 0.00 | 0.000 | 0.896", "0.25 | 0.71 | 0.050 | 0.513", "0.50 | 1.42 | 0.201 | 0.232", "0.75 | 2.13 | 0.455 | 0.059", "1.00 | 2.84 | 0.812 | 0.000", "1.77 | 5.04 | (2.326) | 0.612", "2.16 | 6.12 | – | 1.414", "2.55 | 7.23 | – | 2.617"]}, "host_crystal": {"primitive_cell_Å": ["5.1136 0.0000 -0.0068", "0.0000 5.1816 0.0000", "-0.8647 0.0000 5.2237"], "supercell_matrix": [[-1, 2, -1], [1, 2, 1], [2, -1, -1]], "nearest_image_Å": 12.4, "means_over_directions_in_r²SCAN": {"optical_permittivity": 4.55, "static_permittivity": 17.6, "mean_longitudinal_optical_phonon_meV": 83}, "masses_of_one_band_and_valley_in_HSE06": {"electron": {"density_of_states": 1.6, "harmonic_mean": 1.3}, "hole": {"density_of_states": 3.1, "harmonic_mean": 2.7}}}, "notes_on_the_results": {"notes_with_values_in_HSE06_unless_they_name_another_method": ["This N_O–Sr_Hf(-2) lies 0.35 eV above the lowest that was found at that charge, and so is metastable. The level between the two charges' lowest states is at 2.60 eV from the valence band's edge.", "N_O–Sr_Hf(-2) is never the lowest charge (a negative U), by at least 0.09 eV: -1 and -3 are equal at 2.69 eV from the valence band's edge, though their lowest states and its own aren't all on one kind of site.", "In the search for starts this pair at -3 lay above its separated parts at every Fermi level, so there it isn't bound, and would last only while they can't move."]}, "run_times": ["HSE06 relaxation and search for lower electronic states in our DFT code, 4 runs (144 atoms): 31 to 46 s each on one H100.", "HSE06 in our DFT code: both charges' relaxations, the points of both curves, and the searches for lower electronic states (144 atoms): 256 s on one H100.", "HSE06 relaxation of the perfect supercell, and band edges in the primitive cell, in our DFT code (144 atoms): 19 s on one H200.", "HSE06 electron–phonon couplings with the band edges in our DFT code (144 atoms): 168 s on one H100.", "DD-r²SCAN in our DFT code: both charges' relaxations, the points of both curves, and the searches for lower electronic states (144 atoms): 313 s on one H100.", "DD-r²SCAN relaxation of the perfect supercell, and band edges in the primitive cell, in our DFT code (144 atoms): 17 s on one H200.", "HISS in our DFT code: both charges' relaxations, the points of both curves, and the searches for lower electronic states (144 atoms): 394 s on one H100.", "HISS relaxation of the perfect supercell, and band edges in the primitive cell, in our DFT code (144 atoms): 49 s on one H200.", "r²SCAN in our DFT code: both charges' relaxations, the points of both curves, and the searches for lower electronic states (144 atoms): 1,144 s on 32 vCPUs (Intel Xeon 6975P-C).", "r²SCAN relaxation of the perfect supercell, and band edges in the primitive cell, in our DFT code (144 atoms): 20 s on 32 vCPUs (AMD EPYC)."]}